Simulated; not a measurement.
{"formula": "MgGeF6", "space_group": "Fm-3m", "property": "infrared spectrum", "method": {"name": "r²SCAN, from the harmonic vibrations at Γ and the Born charges", "program": "dft", "known_error": "In our tests of r²SCAN on 200 measured infrared and Raman lines of 41 crystals, half of the frequencies were within 1.6% and nine in ten within 7%, soft ones worst, but no intensity was compared with a measurement."}, "notes": ["By symmetry, the optical modes are A1g + Eg + T2g, seen in Raman spectra alone; 3T1u, seen in infrared spectra alone; and T1g + T2u, seen in neither.", "Only a few kinds of bond are examined in naming a mode's motion, so it may also stretch others.", "The lines are at their harmonic, transverse frequencies, and a negative one is imaginary. Stability away from Γ wasn't calculated. Intensities are areas, averaged over directions and for a mole of the formula as it's written. A relative one has the largest as 100, and is null where symmetry forbids the line. Only the main shares of the kinetic energy are given.", "The remaining notes are on the crystal's structure and ground state.", "The gap of a halide in r²SCAN is typically 25 to 35% too narrow, by our tests."], "caution": "Some of these results are doubtful; see the notes after them.", "values": {"infrared_active_lines": 3, "strongest_line_cm-1": null, "as_calculated_for_the_unstable_structure": {"strongest_line_cm-1": 639, "its_intensity_km_per_mol": 1222, "total_intensity_km_per_mol": 2185, "highest_polar_longitudinal_frequency_cm-1": 729, "lines": [{"frequency_cm-1": -60, "symmetry": "T1g", "relative_intensity": null, "raman_active": false, "kinetic_energy": "F 100%"}, {"frequency_cm-1": 199, "symmetry": "T2u", "relative_intensity": null, "raman_active": false, "kinetic_energy": "F 100%"}, {"frequency_cm-1": 265, "symmetry": "T1u", "relative_intensity": 77, "raman_active": false, "kinetic_energy": "F 56%, Mg 32%"}, {"frequency_cm-1": 319, "symmetry": "T2g", "relative_intensity": null, "raman_active": true, "kinetic_energy": "F 100%"}, {"frequency_cm-1": 397, "symmetry": "T1u", "relative_intensity": 1, "raman_active": false, "kinetic_energy": "Mg 55%, Ge 36%"}, {"frequency_cm-1": 505, "symmetry": "Eg", "relative_intensity": null, "raman_active": true, "kinetic_energy": "F 100%", "motion": "stretches Ge–F"}, {"frequency_cm-1": 639, "symmetry": "T1u", "relative_intensity": 100, "raman_active": false, "kinetic_energy": "F 81%, Ge 17%", "motion": "stretches Ge–F"}, {"frequency_cm-1": 705, "symmetry": "A1g", "relative_intensity": null, "raman_active": true, "kinetic_energy": "F 100%", "motion": "stretches Ge–F"}]}}, "structure": {"cell": {"a": 7.533}, "sites": [["Mg", "4a", 0, 0, 0], ["Ge", "4b", 0.5, 0.5, 0.5], ["F", "24e", 0.262, 0, 0]], "relaxed_in": "r²SCAN", "starting_structure": "a calculated one from the Open Quantum Materials Database"}, "ground_state": {"method": "r²SCAN", "program": "dft", "energy_above_hull_meV_per_atom": 14, "magnetic_order": "none"}, "notes_on_the_results": {"notes": ["No line or strength counts as a value, since the structure is unstable.", "The Born charges, as means over directions and each element's atoms, are 2.25 for Mg, 3.58 for Ge and −0.97 for F. A line's dipole needn't follow from the mean Born charges, since their principal values run from −1.61 to −0.65 for F. A flat surface's strongest phonon polariton, at which the permittivity is −1, lies at 696 cm⁻¹.", "An imaginary frequency means that in r²SCAN the crystal would distort along that vibration. Moving the atoms along the vibration at 60i cm⁻¹ would lower the space group to I4/m, R-3 or C2/m, or further, depending on how its components are combined.", "The remaining notes are on the crystal's structure and ground state.", "The crystal lies 14 meV per atom above another structure of this formula, one built by analogy with a form of MgSnF₆, in space group R-3."]}, "run_times": {"this_property": ["r²SCAN DFPT Γ-point phonons, permittivity and Born charges with their ground state (8 atoms, 5×5×5 k-mesh, further k-points of its own for the field's response): 38 s on 4 vCPUs (Intel Xeon)."]}}